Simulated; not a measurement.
{"material": "amorphous Si₂₁S₅₈Se₂₁", "family": "infrared chalcogenide glasses", "design": {"base": "S", "second": "Si", "second_percent": 21, "third": "Se", "third_percent": 21, "fourth": null, "fourth_percent": 0}, "nominal_atomic_percent": {"S": 58.0, "Se": 21.0, "Si": 21.0}, "method": "One cell of this glass, which learned potentials quenched from the melt and DFT then relaxed. One cell's values scatter about the glass's. The melts were cooled under a load, which was chosen to bring six trial glasses near their measured densities. So fast a quench leaves more disorder than a real glass has, and the composition may really crystallise or unmix. VASP then calculated the cells in r²SCAN+rVV10 at one k-point, without spin. A learned potential proposes how the ions follow a strain or a field, and directions in which it slides are pinned. That can leave one cell's modulus a fifth too high. The moduli are Voigt's averages, an upper bound. Neighbours are counted within 0.4 Å of the sum of their covalent radii but not across four-membered rings, and their means are over the atoms. The mean bond length averages each kind of bond's median. The formation energy is from the elements' crystals and molecules, with no correction. The electrons' responses are plain r²SCAN's. The spectrum is of independent electrons on a finer mesh, with the empty bands raised by HSE06's shift. Tauc's line is fitted where α is 100,000 to 400,000 per cm. The index is at 1550 nm, from that spectrum alone. The index leaves out the defects' absorption, below the Tauc gap or under 0.25 eV in r²SCAN. A nearly gapless cell's index can be a fifth from the others'.", "check_against_measurements": {"summary": "Against measurements on chalcogenide films and glasses, this method's mean error, and its root-mean-square error in a change, were: density 3% low and 4% (32 cases, and 1 with no value); Young's modulus 14% low and 20% (32 cases); index 7% high and 11% (18 cases); dielectric constant κ 4% high and 24% (8 cases, and 2 with no value); Tauc gap 22% low and 29% (27 cases). Over amorphous materials of all sorts, they were 1% high and 2% for 50 bond lengths, and 1% high and 13% for 53 coordination numbers. Between like materials the Tauc gap did no better than predicting no change. There were too few cases to judge dielectric constant κ. No formation energy or thermal conductivity was compared.", "properties": {"density": {"bar": "met", "least_change_taken_as_resolved": "10%"}, "Young's modulus": {"bar": "missed, with an error in a change of 20%, against a bar of 13% and 44% for predicting no change", "least_change_taken_as_resolved": "22%"}, "refractive index": {"bar": "missed, with an error in a change of 11%, against a bar of 3.5% and 22% for predicting no change", "least_change_taken_as_resolved": "13%"}, "mean bond length": {"bar": "missed, with an error in a change of 2.7% among films, against a bar of 2% and 22% for predicting no change", "least_change_taken_as_resolved": "4%"}, "mean coordination number": {"bar": "missed, with an error in a change of 13% (15% among films), against a bar of 10% and 69% for predicting no change", "least_change_taken_as_resolved": "17%"}}, "failed": {"Tauc gap, between like materials": "an error in a change of 29%, against a bar of 9% and 24% for predicting no change"}}, "atoms_in_the_cell": {"S": 58, "Se": 21, "Si": 21}, "density_g_per_cm3": 2.375, "youngs_modulus_gpa": 7.285, "mean_coordination": 2.42, "mean_bond_length_angstrom": 2.17, "formation_energy_ev_per_atom": -0.343, "bulk_modulus_gpa": 8.572, "shear_modulus_gpa": 2.682, "failures": [], "structure_from_the_learned_potential": {"cubic_cell_side_angstrom": 14.153, "positions_angstrom": {"S": [[9.822, 6.574, 13.313], [11.839, 1.736, 5.641], [12.047, 4.276, 12.391], [3.087, 8.789, 3.891], [10.448, 10.01, 12.333], [1.976, 7.234, 4.73], [7.25, 2.485, 9.186], [11.385, 7.004, 6.299], [4.217, 13.733, 2.904], [11.053, 1.414, 10.604], [13.715, 2.15, 8.45], [6.719, 8.529, 3.539], [8.696, 13.881, 1.515], [2.48, 12.801, 3.522], [11.456, 0.042, 6.767], [12.901, 2.213, 1.002], [3.911, 9.653, 8.946], [3.466, 11.535, 11.91], [0.526, 13.672, 6.159], [3.555, 1.912, 9.586], [2.184, 5.686, 7.833], [8.847, 6.912, 0.97], [0.994, 4.609, 13.867], [12.228, 5.637, 1.446], [9.786, 11.429, 9.486], [5.38, 13.395, 7.59], [3.505, 12.792, 7.243], [6.282, 4.174, 9.954], [9.742, 5.416, 3.994], [4.939, 2.436, 4.611], [4.886, 9.199, 13.814], [13.868, 10.012, 3.552], [6.619, 4.819, 2.685], [11.752, 10.613, 6.116], [6.34, 4.903, 13.615], [3.854, 2.981, 1.22], [3.556, 4.468, 12.0], [13.505, 13.265, 9.556], [8.538, 13.023, 12.298], [0.909, 4.193, 2.929], [3.588, 6.204, 1.467], [7.617, 4.681, 6.486], [8.632, 2.164, 4.321], [5.37, 0.391, 4.367], [2.647, 13.342, 11.289], [10.448, 9.046, 3.553], [5.362, 1.495, 12.252], [0.146, 1.771, 11.872], [11.373, 12.392, 2.958], [5.755, 12.528, 14.094], [4.713, 2.729, 6.635], [4.961, 7.073, 6.281], [11.645, 6.02, 4.521], [8.103, 12.003, 4.349], [12.016, 6.694, 9.822], [3.867, 6.223, 10.949], [11.094, 0.89, 12.624], [5.454, 10.523, 5.737]], "Se": [[1.97, 6.585, 9.879], [5.94, 13.113, 9.737], [2.368, 0.562, 6.756], [13.217, 9.907, 10.07], [1.452, 13.74, 0.361], [10.141, 7.815, 9.383], [9.408, 3.381, 0.714], [0.879, 10.172, 0.092], [11.0, 3.408, 6.834], [5.152, 10.796, 1.163], [7.027, 9.849, 10.922], [8.731, 10.544, 1.008], [13.437, 7.969, 8.743], [14.064, 12.231, 13.638], [2.358, 9.458, 7.367], [2.65, 9.861, 10.776], [13.515, 9.153, 1.498], [8.477, 9.108, 6.655], [0.918, 14.073, 2.617], [6.778, 8.565, 12.896], [7.994, 1.081, 6.167]], "Si": [[7.853, 5.015, 0.965], [4.387, 0.317, 10.728], [12.601, 2.318, 13.053], [13.749, 4.174, 1.252], [9.271, 3.872, 5.407], [2.878, 7.332, 6.668], [5.099, 4.725, 1.179], [10.518, 8.898, 5.693], [2.342, 4.484, 1.361], [13.374, 0.169, 7.708], [5.02, 8.642, 4.843], [11.877, 10.591, 3.98], [7.89, 12.471, 0.115], [6.826, 2.808, 7.125], [7.367, 10.073, 4.907], [4.747, 3.064, 10.936], [13.144, 1.117, 10.219], [9.288, 12.106, 2.563], [8.872, 11.122, 11.403], [10.938, 9.796, 10.263], [10.909, 4.903, 14.069]]}}, "structure_relaxed_by_dft": {"cubic_cell_side_angstrom": 14.214, "positions_angstrom": {"S": [[9.594, 6.788, 13.428], [11.67, 1.433, 5.726], [11.921, 4.603, 12.356], [3.327, 9.073, 4.053], [10.706, 10.095, 12.568], [2.003, 7.659, 4.84], [7.084, 2.141, 9.07], [11.911, 7.02, 6.235], [4.002, 14.12, 2.503], [11.147, 1.702, 10.549], [13.829, 2.074, 8.292], [6.819, 8.663, 3.63], [8.735, 13.898, 1.753], [2.445, 12.975, 3.226], [11.406, 14.1, 7.041], [13.054, 2.619, 0.838], [4.13, 9.26, 9.395], [3.422, 11.444, 12.121], [0.392, 13.336, 6.346], [3.342, 1.579, 9.48], [2.105, 5.662, 7.655], [8.73, 6.985, 1.099], [0.93, 5.242, 13.877], [12.102, 5.964, 1.368], [9.838, 11.303, 9.669], [5.36, 13.58, 7.558], [3.815, 12.932, 6.46], [6.13, 3.787, 9.91], [9.705, 5.523, 4.244], [4.795, 2.637, 4.479], [4.92, 9.447, 14.139], [0.018, 10.324, 3.622], [6.545, 4.795, 2.686], [12.0, 10.66, 6.128], [6.269, 4.989, 13.672], [3.615, 3.284, 1.169], [3.411, 4.179, 11.925], [13.516, 13.46, 9.847], [8.821, 13.071, 12.547], [0.781, 4.673, 2.853], [3.655, 6.507, 1.495], [7.537, 4.525, 6.55], [8.632, 2.222, 4.219], [5.281, 0.697, 3.875], [2.394, 13.076, 11.354], [10.914, 9.043, 3.497], [5.097, 1.161, 12.173], [0.151, 2.278, 11.742], [11.522, 12.483, 3.015], [5.955, 12.623, 14.118], [4.593, 2.601, 6.529], [5.012, 6.938, 6.243], [11.701, 5.908, 4.518], [8.39, 11.926, 4.605], [12.393, 6.744, 9.776], [3.682, 5.927, 10.857], [11.229, 1.162, 12.563], [5.851, 10.347, 6.217]], "Se": [[1.83, 6.364, 9.768], [5.441, 12.668, 9.599], [2.246, 0.343, 6.5], [13.371, 9.974, 10.188], [0.915, 13.819, 0.215], [10.387, 7.705, 9.727], [9.42, 3.526, 0.686], [1.093, 10.165, 0.163], [10.995, 3.243, 6.845], [5.191, 11.141, 1.336], [7.195, 9.902, 11.266], [8.833, 10.576, 1.182], [13.515, 8.206, 8.614], [13.907, 11.958, 13.737], [2.712, 9.439, 7.686], [2.818, 9.555, 11.144], [14.041, 9.079, 1.776], [8.901, 8.815, 6.609], [0.664, 14.086, 2.535], [6.797, 8.73, 13.289], [7.908, 0.98, 5.93]], "Si": [[7.77, 5.075, 0.975], [4.092, 14.193, 10.666], [12.652, 2.689, 12.966], [13.733, 4.639, 1.135], [9.248, 3.81, 5.478], [2.976, 7.377, 6.721], [5.02, 4.889, 1.185], [10.943, 8.864, 5.63], [2.252, 4.927, 1.315], [13.403, 0.018, 7.853], [5.203, 8.686, 5.04], [12.172, 10.707, 3.994], [8.056, 12.519, 0.262], [6.711, 2.622, 7.015], [7.641, 9.991, 5.109], [4.528, 2.719, 10.84], [13.238, 1.337, 10.199], [9.43, 12.124, 2.737], [9.078, 11.154, 11.664], [11.112, 9.772, 10.497], [10.808, 5.154, 14.079]]}}, "run_times": ["melt and quench on a learned NEP in LAMMPS, and an anneal on PET-MAD-S 1.6, 6 runs (100 atoms): 685 to 1,274 s each on 4 vCPUs (AMD EPYC, Intel Xeon).", "r²SCAN+rVV10 relaxation in VASP, 6 runs (100 atoms): 217 to 918 s each on 16 vCPUs (AMD EPYC, Intel Xeon).", "r²SCAN response to a field in VASP, 4 runs (100 atoms): 801 to 1,768 s each on 16 vCPUs (AMD EPYC, Intel Xeon).", "r²SCAN+rVV10 force constants in VASP, 4 runs (100 atoms): 435 to 856 s each on 16 vCPUs (AMD EPYC, Intel Xeon).", "r²SCAN+rVV10 elastic constants in VASP, 5 runs (100 atoms): 698 to 1,050 s each on 16 vCPUs (AMD EPYC, Intel Xeon).", "HSE06 levels in VASP, 4 runs (100 atoms): 144 to 190 s each on 16 vCPUs (AMD EPYC, Intel Xeon).", "r²SCAN optical spectrum in VASP, 4 runs (100 atoms): 377 to 925 s each on 16 vCPUs (AMD EPYC, Intel Xeon).", "r²SCAN+rVV10 elastic constants in VASP, with no result: 759 s on 16 vCPUs (Intel Xeon)."]}